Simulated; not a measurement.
{"formula": "BaSr2Zn2", "space_group": "P4/mbm", "property": "Bader charges", "method": {"name": "r²SCAN, with Bader's analysis of the density", "program": "our DFT code", "known_error": "In our tests on over 100 crystals, our DFT code's and VASP's mean charges of an element differed by 0.01 e in the median, and by about 0.3 e at most, in perchlorates, where our DFT code's match a calculation with all the electrons."}, "notes": ["A Bader charge is not an oxidation state: in a salt it's usually smaller, and in an alloy it also counts how the atoms share the space.", "Our own script averages the atoms' charges, and gives any maximum of the density on a bond between two like atoms of a non-metal or metalloid to those atoms.", "Electrons between the atoms, as in an electride, count as an atom's unless the density has a maximum there."], "values": {"mean_charges_e": {"Ba": 0.44, "Sr": 1.18, "Zn": -1.4}, "mean_basin_volumes_Å3": {"Ba": 44.4, "Sr": 26.6, "Zn": 42.5}}, "structure": {"cell": {"a": 8.34, "c": 5.25}, "sites": [["Ba", "2a", 0, 0, 0], ["Sr", "4h", 0.1671, 0.6671, 0.5], ["Zn", "4g", 0.3944, 0.8944, 0]], "relaxed_in": "r²SCAN", "starting_structure": "a calculated one from the Alexandria database"}, "ground_state": {"method": "r²SCAN", "program": "our DFT code", "energy_above_hull_meV_per_atom": 31, "magnetic_order": "none"}, "run_times": {"this_property": ["Our DFT code, r²SCAN single point with Bader charges (10 atoms, 250 k-points): 28 s on 4 vCPUs (AMD EPYC)."]}}